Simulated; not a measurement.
{"formula": "C6H20I4N2O2Pb", "space_group": "P2_1/c", "property": "effective masses", "method": {"name": "r²SCAN+rVV10 without spin–orbit coupling or phonons, as the bare bands' conductivity masses, averaged over each edge's carriers at 300 K", "program": "The DFT code and BoltzTraP2 26.3.1", "known_error": "Without spin–orbit coupling, masses in compounds of Tl, Pb, Bi, Po or At can be far off, and in our tests on two lead chalcogenides were about four times the measured ones or more."}, "notes": ["The layers lie in the bc plane.", "A carrier's mass is the harmonic mean over directions.", "The distance to the next band is the least at one k-point, among the states within 0.1 eV of the edge.", "Spin–orbit coupling on its heavy atoms can change the masses markedly.", "Coordinates of k are in the reciprocal axes of the conventional cell.", "The remaining notes are on the crystal's structure and ground state.", "The gap in r²SCAN+rVV10 is typically 20 to 30% too narrow, by our tests.", "With spin–orbit coupling a gap in r²SCAN+rVV10 is usually too narrow, so it needn't be nearer the real one than the gap without."], "caution": "Some of these results are doubtful; see the notes after them.", "structure": {"cell": {"a": 10.587, "b": 9.159, "c": 9.081, "beta": 94.34}, "sites": [["N", "4e", 0.2559, 0.0645, 0.6044], ["H", "4e", 0.2009, -0.0063, 0.6597], ["H", "4e", 0.1953, 0.5099, 0.8918], ["H", "4e", 0.2096, 0.1627, 0.5924], ["H", "4e", 0.2918, 0.7216, 0.0221], ["H", "4e", 0.3406, 0.0843, 0.6672], ["H", "4e", 0.3203, 0.7059, 0.7533], ["H", "4e", 0.3405, 0.0862, 0.4055], ["H", "4e", 0.436, 0.6268, 0.0608], ["H", "4e", 0.4404, 0.6936, 0.3553], ["H", "4e", 0.46, 0.5564, 0.6939], ["Pb", "2a", 0, 0, 0], ["C", "4e", 0.2848, 0.0038, 0.4581], ["C", "4e", 0.3549, 0.6396, 0.9796], ["C", "4e", 0.4, 0.6976, 0.8365], ["O", "4e", 0.4959, 0.6064, 0.7819], ["I", "4e", 0.0274, 0.7157, 0.2183], ["I", "4e", 0.2952, 0.0649, 0.0134]], "relaxed_in": "r²SCAN+rVV10", "starting_structure": "a measured one from the Crystallography Open Database"}, "values": {"electron_mass_mₑ": 0.34, "electron_masses_by_direction_mₑ": {"along b": 0.22, "along c": 0.24, "normal to the bc plane": 44}, "electron_mass_within_layers_mₑ": 0.23, "electron_density_of_states_mass_mₑ": 1.5, "effective_density_of_conduction_states_at_300_K_per_cm3": 4.7e+19, "conduction_bottom_at": "Γ", "distance_to_the_next_conduction_band_eV": 0.0, "hole_mass_mₑ": 0.53, "hole_masses_by_direction_mₑ": {"along b": 0.45, "at 6° from c": 0.47, "at 6° from the normal to the bc plane": 0.72}, "hole_mass_within_layers_mₑ": 0.46, "hole_density_of_states_mass_mₑ": 0.48, "effective_density_of_valence_states_at_300_K_per_cm3": 8.4e+18, "valence_top_at": "zone-boundary point k = (0.5, 0, 0)", "distance_to_the_next_valence_band_eV": 0.3}, "ground_state": {"method": "r²SCAN+rVV10", "program": "dft", "energy_above_hull_meV_per_atom": 76, "magnetic_order": "none"}, "notes_on_the_results": {"notes": ["With spin–orbit coupling the conduction bottom is at the zone-boundary point k = (0.5, 0, 0), so the electrons' masses may differ from these.", "The remaining notes are on the crystal's structure and ground state.", "The ground state's band edges weren't searched for again with spin–orbit coupling, so its gap with that may be too wide."]}, "run_times": {"this_property": ["r²SCAN+rVV10 single point with band energies, 6 runs (70 atoms, 12 k-points): from 20 s (bands at 25 k-points) to 2.2 min (bands at 320 k-points) on 16 vCPUs (AMD EPYC), summing to 8.6 min.", "BoltzTraP2, band interpolation and Boltzmann transport (70 atoms, 4 bands, 693 irreducible k-points): 14 s on 4 vCPUs (AMD EPYC).", "Together these used 2.3 vCPU-hours."]}}